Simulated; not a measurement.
{"formula": "Mg5Au", "space_group": "Cmmm", "property": "relaxed structure and formation energy", "method": {"name": "r²SCAN", "program": "dft", "known_error": "On alloys and other crystals with few anions or none in our tests, it missed measured formation enthalpies by 0.05 eV per atom and volumes by 1.5% on average. Its competing phases and elements may have used any of our builds. Put on one zero, their energies agreed within 0.13 meV per atom in nine of ten, but about one magnetic run in fifty ended in another state."}, "notes": ["A learned potential took the relaxation's first steps, and DFT finished it. No distortion of lower symmetry was looked for, except any that an order of spins or orbitals brings, so the crystal may be unstable against one.", "The values with spin–orbit coupling rest on a further run, with no atom moved. All the others leave it out.", "The hull is built from a list of measured and predicted phases of these elements, in the same method. Most of those were relaxed by a learned potential and then loosely by DFT, which in a few left the potential's cell as it was.", "In our tests the cohesive energies of 22 transition metals missed by 0.4 eV per atom on average, and a compound carries its elements' errors in proportion.", "The states at the Fermi level are averaged over about 0.1 eV.", "A label such as Mg1 counts that element's sites, in the structure's order.", "The formation energy is relative to hcp Mg and fcc Au."], "values": {"formation_energy_eV_per_atom": -0.212, "energy_above_hull_meV_per_atom": 78, "cohesive_energy_eV_per_atom": 2.21, "band_gap_eV": 0.0, "states_at_fermi_level_per_eV_per_atom": 0.3, "unenhanced_sommerfeld_coefficient_mJ_per_K2_per_mol_of_atoms": 0.7, "density_g_per_cm3": 4.39, "volume_Å3_per_atom": 20.07, "magnetic_order": "none", "formation_energy_with_spin_orbit_eV_per_atom": -0.219, "band_gap_with_spin_orbit_eV": 0.0, "states_at_fermi_level_with_spin_orbit_per_eV_per_atom": 0.3, "dimensions_of_bonding": 3, "is_polar": false, "nearest_neighbours_Å": {"Mg–Au": 2.89, "Mg–Mg": 2.98}, "neighbours": {"Mg1": "8 Mg (4 at 2.98 and 4 at 3.04 Å) and 4 Au at 3.01 Å [cuboctahedron]", "Mg2": "10 Mg at 2.98 to 3.30 Å and 2 Au at 3.12 Å [cuboctahedron]", "Mg3": "2 Au at 2.89 Å and 10 Mg at 3.01 to 3.30 Å [cuboctahedron]", "Au": "12 Mg (4 at 2.89, 4 at 3.01 and 4 at 3.12 Å) [cuboctahedron]"}, "lowest_mixture_of_other_formulas": [{"formula": "Mg3Au", "space_group": "P6_3cm", "share_of_atoms": 0.667, "formation_energy_eV_per_atom": -0.434, "structure_is_from": "the Materials Project"}, {"formula": "Mg", "share_of_atoms": 0.333}], "energy_above_that_mixture_meV_per_atom": 78}, "structure": {"cell": {"a": 4.046, "b": 13.341, "c": 4.46}, "sites": [["Mg", "2a", 0, 0, 0], ["Mg", "4i", 0, 0.3364, 0], ["Mg", "4j", 0, 0.1545, 0.5], ["Au", "2c", 0.5, 0, 0.5]], "relaxed_in": "r²SCAN", "before_relaxation": {"source": "a calculated one from the Alexandria database", "space_group": "Cmmm", "cell": {"a": 4.383, "b": 12.497, "c": 4.482}, "sites": [["Mg", "2a", 0, 0, 0], ["Mg", "4i", 0, 0.3386, 0], ["Mg", "4j", 0, 0.1571, 0.5], ["Au", "2c", 0.5, 0, 0.5]]}}, "notes_on_the_results": {"notes": ["Another structure of this formula, one from Alexandria in space group Cmcm, lies 15 meV per atom below the crystal. That structure has a formation energy of −0.227 eV per atom and 21.2 Å³ per atom, and is listed with 12 atoms in its primitive cell. On its own mesh of k-points, that structure's gap is zero in r²SCAN.", "No moments survive from a start with parallel spins."]}, "run_times": {"relaxation_and_ground_state": ["The learned potential PET-MAD, first guess at the structure, which DFT may not use (6 atoms): 17 s on 4 vCPUs (AMD EPYC).", "r²SCAN single point, 4 runs (6 atoms): from 11 s (72 k-points, spin-polarised) to 19 s (270 k-points, spin-polarised, light settings) on 4 vCPUs (Intel Xeon), summing to 64 s.", "r²SCAN relaxation (6 atoms, 288 k-points, 7 steps): 26 s on 4 vCPUs (Intel Xeon).", "r²SCAN relaxation (6 atoms, 756 k-points, 13 steps): 17 s on 16 vCPUs (Intel Xeon).", "r²SCAN single point with band energies (6 atoms, 400 k-points, bands at 302 k-points): 12 s on 16 vCPUs (Intel Xeon).", "r²SCAN single point with density of states (6 atoms, 300 k-points, 2,400-point k-mesh for the density of states): 5 s on 16 vCPUs (Intel Xeon).", "r²SCAN+SOC single point with density of states (6 atoms, 300 k-points, 2,400-point k-mesh for the density of states): 30 s on 16 vCPUs (Intel Xeon).", "Together these used 24 vCPU-minutes."]}}